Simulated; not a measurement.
{"formula": "Mg2PtIn8", "space_group": "P4/mmm", "property": "electric field gradients and quadrupole couplings", "method": {"name": "r²SCAN", "program": "our DFT code", "known_error": "In our tests on 74 crystals, 83 quadrupole couplings of various elements lay typically 10% from the measured ones, and within 25% four times in five, though small ones can be far off."}, "notes": ["The gradients are for atoms at rest. Vzz is the tensor's principal value of largest size. A coupling is the size of eQVzz/h, for the isotope's tabulated quadrupole moment Q (Stone, IAEA, INDC(NDS)-0833, 2021). A site's number counts its element's sites in the structure's order. The gradients are calculated with harder PAW data than usual, which can change the gradients at elements other than Pt by about a tenth.", "Spin–orbit coupling is left out, which can move the gradients at and beside Pt and In. In our tests it moved some heavy elements' by next to nothing, and Bi's in Bi₂Se₃ by over half.", "The gradient at Pt is what is left of large parts that cancel. In our repeats of gradients over 0.3 × 10²¹ V/m² that passed our other checks, our DFT code's and VASP's sizes differed by over a quarter at 3 of 36 sites of Pd and 12 of 55 of Pt."], "caution": "Some of these results are doubtful; see the notes after them.", "structure": {"cell": {"a": 4.584, "c": 12.316}, "sites": [["Mg", "2g", 0, 0, 0.3175], ["Pt", "1a", 0, 0, 0], ["In", "2e", 0, 0.5, 0.5], ["In", "2h", 0.5, 0.5, 0.3068], ["In", "4i", 0, 0.5, 0.1292]], "relaxed_in": "r²SCAN", "starting_structure": "a guess, made by putting other elements into a known structure and scaling its cell"}, "values": {"sites": {"Mg": {"Vzz_1e21_V_per_m2": 0.5, "asymmetry": 0.0, "isotope": "25Mg", "quadrupole_coupling_size_MHz": 2.38, "highest_NQR_line_MHz": 0.715}, "In1": {"Vzz_1e21_V_per_m2": -4.29, "asymmetry": 0.85, "isotope": "115In", "quadrupole_coupling_size_MHz": 80.1, "highest_NQR_line_MHz": 12.5}, "In2": {"Vzz_1e21_V_per_m2": 1.19, "asymmetry": 0.0, "isotope": "115In", "quadrupole_coupling_size_MHz": 22.2, "highest_NQR_line_MHz": 3.7}, "In3": {"Vzz_1e21_V_per_m2": 12.6, "asymmetry": 0.64, "isotope": "115In", "quadrupole_coupling_size_MHz": 235, "highest_NQR_line_MHz": 37.9}}}, "ground_state": {"method": "r²SCAN", "program": "our DFT code", "energy_above_hull_meV_per_atom": 59, "magnetic_order": "none"}, "notes_on_the_results": {"notes": ["At Pt, a coarser mesh of k-points changes the gradient by 24%.", "By Löwdin's projections, Pt's d orbitals hold 9.10 electrons, and dxy + dx²−y² − (dxz + dyz)/2 − dz² is −0.02, with z along the axis of Vzz. These counts move charge from anions to cations, so they compare only between sites with like neighbours, and to about 0.03 electron. A positive imbalance makes Vzz more positive, but uneven p orbitals, which aren't counted, often outweigh it.", "At Mg, In1, In2 and In3, a coarser mesh of k-points may change the gradient by up to a quarter, or by 0.04 × 10²¹ V/m² where it is small.", "Where the asymmetry is near 1, Vzz's sign and axis say little."]}, "run_times": {"this_property": ["Our DFT code, r²SCAN single point with electric field gradients (11 atoms, 726 k-points, 800 eV cutoff): 40 s on 16 vCPUs (AMD EPYC).", "Our DFT code, r²SCAN single point with electric field gradients (11 atoms, 324 k-points, 800 eV cutoff): 48 s on 4 vCPUs (AMD EPYC).", "Our DFT code, r²SCAN single point (11 atoms, 324 k-points): 22 s on 4 vCPUs (AMD EPYC).", "Together these used 15 vCPU-minutes."]}}